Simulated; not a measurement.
{"formula": "Hf2CoAs2", "space_group": "P6_3/mmc", "property": "plasma frequency and Fermi velocity", "method": {"name": "r²SCAN", "program": "The DFT code and BoltzTraP2 26.3.1", "known_error": "In our tests on 28 metals, its plasma frequencies missed the measured ones by 13% in the median and were mostly too high, most of all in the magnets Fe and FeSn, at 1.7 and 2.6 times the measured."}, "notes": ["BoltzTraP2 interpolated the bands from 132 irreducible k-points. The sums over the Fermi surface are at 300 K, without spin–orbit coupling. The plasma frequency is Drude's, unscreened. All electrons are taken to have one mean free path λ, which isn't calculated. Correlations that make electrons heavier are left out.", "These are the figures of the magnetic order that is given, and can change much with that order.", "The remaining notes are on the crystal's structure and ground state.", "r²SCAN puts the magnetic metals Cr, Fe and Co too low in energy beside many of their compounds, so one that has been made can seem unstable, most of all where that element is among its competing phases.", "r²SCAN can give a metal moments that are too large, or that the real one lacks, and can choose the wrong order."], "caution": "The crystal's structure or ground state is in some doubt; see the notes after the results.", "values": {"plasma_frequency_eV": 2.85, "rms_fermi_velocity_1e5_m_per_s": 4.45, "resistivity_times_mean_free_path_1e-16_ohm_m2": 28.6, "lowest_plasma_frequency_eV": 2.45, "highest_plasma_frequency_eV": 3.51, "resistivity_times_mean_free_path_along_best_axis_1e-16_ohm_m2": 18.5, "resistivity_times_mean_free_path_along_worst_axis_1e-16_ohm_m2": 39.2, "spin_polarisation_of_current_percent": -5}, "structure": {"cell": {"a": 3.976, "c": 12.354}, "sites": [["Hf", "4f", "1/3", "2/3", 0.6167], ["Co", "2b", 0, 0, 0.25], ["As", "2a", 0, 0, 0], ["As", "2c", "1/3", "2/3", 0.25]], "relaxed_in": "r²SCAN", "starting_structure": "a calculated one from the Alexandria database"}, "ground_state": {"method": "r²SCAN", "program": "dft", "energy_above_hull_meV_per_atom": 84, "magnetic_order": "ferromagnetic", "kind_of_order_is_decided_in_this_method": false}, "notes_on_the_results": {"notes": ["The plasma frequency is 2.45 eV in the ab plane and 3.51 along c, with a root mean square of 2.85.", "The resistivity times λ is 39.2 × 10⁻¹⁶ Ω m² in the ab plane and 18.5 along c, with a harmonic mean of 28.6.", "The mean plasma frequency is 1.96 eV for the majority spin and 2.06 eV for the minority spin, which add in squares. In these sums the two spins have 0.09 and 0.18 states per eV and atom, with root-mean-square velocities of 5.36 and 3.92 × 10⁵ m/s. With one relaxation time, the current's spin polarisation is 5%, in favour of the minority spin.", "The remaining notes are on the crystal's structure and ground state.", "The magnetic order is undecided, since the lowest states are too close to rank with confidence."]}, "run_times": {"this_property": ["r²SCAN single point with band energies, 3 runs (10 atoms, 768 k-points, spin-polarised): from 16 s (bands at 132 k-points) to 72 s (bands at 320 k-points) on 16 vCPUs, summing to 1.9 min.", "BoltzTraP2, band interpolation and Boltzmann transport, 2 runs (10 atoms, 11 bands): 4 s (57 irreducible k-points) and 4 s (132 irreducible k-points) on 4 vCPUs (AMD EPYC).", "Together these used 32 vCPU-minutes."]}}